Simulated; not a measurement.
{"formula": "Nd2Co3Ge5", "space_group": "Ibam", "property": "electric field gradients and quadrupole couplings", "method": {"name": "r²SCAN", "program": "our DFT code", "known_error": "In our tests on 74 crystals, none a known magnet or with a U, 83 quadrupole couplings lay typically 10% from the measured ones, but small ones can be far off, and in four salts with nearly degenerate d orbitals Fe's Mössbauer splittings were mostly 1.6 to 3 times too large."}, "notes": ["The gradients are for atoms at rest. Vzz is the tensor's principal value of largest size. A coupling is the size of eQVzz/h, for the isotope's tabulated quadrupole moment Q (Stone, IAEA, INDC(NDS)-0833, 2021). A site's number counts its element's sites in the structure's order.", "The gradients are those of the magnetic state, whose order, uneven filling of the orbitals or slight distortion can give a site a gradient or an asymmetry that the structure's symmetry forbids. Where it makes a site's atoms differ, the largest is given. An NQR line leaves out the hyperfine field of that order, which would split it.", "In our tests on five metals of lanthanides with 4f in the core, each relaxed in both codes, our DFT code's and VASP's gradients at atoms other than the lanthanide and Pt differed by up to a quarter, and small ones and their asymmetries by more.", "Any hyperfine field from the 4f moments of Nd is left out.", "The remaining notes are on the crystal's structure and ground state.", "Nd is calculated as trivalent, with its 4f electrons held in the core, so their moment and levels are left out. Its PAW file is pslibrary's, regenerated with an added f projector that was set by agreement with VASP.", "r²SCAN puts the magnetic metals Cr, Fe and Co too low in energy beside many of their compounds, so one that has been made can seem unstable, most of all where that element is among its competing phases.", "r²SCAN can give a metal moments that are too large, or that the real one lacks, and can choose the wrong order."], "caution": "Some of these results are doubtful; see the notes after them.", "structure": {"cell": {"a": 9.72, "b": 11.806, "c": 5.888}, "sites": [["Nd", "8j", 0.2383, 0.367, 0], ["Co", "4a", 0, 0, 0.25], ["Co", "8j", 0.1074, 0.6362, 0], ["Ge", "4b", 0.5, 0, 0.25], ["Ge", "8g", 0, 0.2355, 0.25], ["Ge", "8j", 0.1573, 0.0987, 0]], "relaxed_in": "r²SCAN", "starting_structure": "a calculated one from the Materials Project"}, "values": {"sites": {"Nd": {"Vzz_1e21_V_per_m2": null}, "Co1": {"Vzz_1e21_V_per_m2": 5.58, "asymmetry": 0.71, "Vzz_axis": "along b", "isotope": "59Co", "quadrupole_coupling_size_MHz": 56.6, "highest_NQR_line_MHz": 11.5}, "Co2": {"Vzz_1e21_V_per_m2": -2.31, "asymmetry": 0.52, "Vzz_axis": "along a (towards a neighbouring Ge)", "isotope": "59Co", "quadrupole_coupling_size_MHz": 23.4, "highest_NQR_line_MHz": 4.88}, "Ge1": {"Vzz_1e21_V_per_m2": 5.74, "asymmetry": 0.17, "isotope": "73Ge", "quadrupole_coupling_size_MHz": 27.2, "highest_NQR_line_MHz": 4.52}, "Ge2": {"Vzz_1e21_V_per_m2": -10.5, "asymmetry": 0.67, "isotope": "73Ge", "quadrupole_coupling_size_MHz": 49.7, "highest_NQR_line_MHz": 7.97}, "Ge3": {"Vzz_1e21_V_per_m2": -11.5, "asymmetry": 0.4, "isotope": "73Ge", "quadrupole_coupling_size_MHz": 54.4, "highest_NQR_line_MHz": 8.94}}}, "ground_state": {"method": "r²SCAN", "program": "our DFT code", "energy_above_hull_meV_per_atom": 5, "magnetic_order_without_4f_moments": "ferromagnetic", "kind_of_order_is_decided_in_this_method": false}, "notes_on_the_results": {"notes": ["In 10²¹ V/m², Vzz comes out as −0.96 (asymmetry 0.95) at Nd. That isn't given as a value, since the 4f electrons are frozen as a round shell, which leaves out their own gradient.", "By Löwdin's projections, Co1's d orbitals hold 7.92 electrons, and dxy + dx²−y² − (dxz + dyz)/2 − dz² is +0.13, with z along the axis of Vzz; Co2's d orbitals hold 8.02 electrons, and dxy + dx²−y² − (dxz + dyz)/2 − dz² is −0.09, with z along the axis of Vzz. These counts move charge from anions to cations, so they compare only between sites with like neighbours, and to about 0.03 electron. A positive imbalance makes Vzz more positive, but uneven p orbitals, which aren't counted, often outweigh it.", "At Ge1, Ge2 and Ge3, a coarser mesh of k-points may change the gradient by up to a quarter, or by 0.04 × 10²¹ V/m² where it is small.", "Where the asymmetry is near 1, Vzz's sign and axis say little.", "The remaining notes are on the crystal's structure and ground state.", "The crystal's relaxation began in space group C2/c with 20 atoms in the primitive cell, and ended within 0.03 Å of the higher symmetry of space group Ibam.", "The magnetic order is undecided, since the lowest states are too close to rank with confidence."]}, "run_times": {"this_property": ["Our DFT code, r²SCAN single point with electric field gradients, 2 runs (20 atoms, spin-polarised): 90 s (288 k-points) and 2.5 min (576 k-points) on 16 vCPUs (AMD EPYC).", "Our DFT code, r²SCAN single point (20 atoms, 320 k-points, spin-polarised): 1.9 min on 16 vCPUs (AMD EPYC).", "Together these used 93 vCPU-minutes."]}}